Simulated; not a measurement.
{"formula": "Ba4SeS3", "space_group": "Cmmm", "property": "point defect", "of": {"defect": "Se on S's site", "site": ["S", "4e", 0.25, 0.25, 0]}, "method": {"name": "HSE06 supercell at one k-point, with the atoms held where r²SCAN+rVV10 left them after a search in PBEsol, and corrected for its size", "program": "VASP 6.6.1, with our DFT code for the band gap and the permittivities, and pydefect 0.10.1 for the correction", "known_error": "This sort of defect wasn't checked systematically, but donors' levels deeper than 0.1 eV were 0.3 eV from measured ones on average, and anion vacancies' 0.5 eV; it binds localised holes less deeply than our study in r²SCAN, by up to 2 eV in the widest gaps."}, "notes": ["An electron that might trap itself beside it wasn't sought. Only the nearest neighbours are listed, so longer bonds may be left out.", "The remaining notes are on the crystal's structure and ground state.", "The gap in r²SCAN+rVV10 is typically 20 to 30% too narrow, by our tests."], "caution": "Some of these results are doubtful; see the notes after them.", "values": {"host_band_gap_eV": 2.99, "stable_charges": [0], "transition_levels": []}, "structure": {"cell": {"a": 9.118, "b": 12.894, "c": 4.558}, "sites": [["Ba", "4g", 0.2446, 0, 0], ["Ba", "4j", 0, 0.2473, 0.5], ["Se", "2c", 0.5, 0, 0.5], ["S", "2d", 0, 0, 0.5], ["S", "4e", 0.25, 0.25, 0]], "relaxed_in": "r²SCAN+rVV10", "starting_structure": "a calculated one from the Alexandria database"}, "ground_state": {"method": "r²SCAN+rVV10", "program": "our DFT code", "energy_above_hull_meV_per_atom": 5, "magnetic_order": "none"}, "notes_on_the_results": {"notes": ["Charges from +2 to −2 were calculated, in a supercell of 48 atoms whose images lie 12.1 Å apart. There, at one mean-value k-point, away from Γ, VASP relaxed 15 defect structures with PBEsol, and then, with r²SCAN+rVV10, the best at each charge that the defect held. A relaxation stops, often at its first step in the second functional, once it is predicted to gain under 4 meV more in the first or 8 meV in the second, and that gain is counted. One that runs out of steps may have up to 50 meV left. The size correction (after Kumagai and Oba) uses a static permittivity of 12.7. Of two sites it is on the one that is lowest at a charge of 0, by 0.07 eV in PBEsol. Its other charges were started only there, and on another site its levels may differ.", "VASP then ran HSE06 on three of the defect's structures and on the perfect cell, with the atoms held. Those are the states that were stable in r²SCAN or might become so, and the hybrid hasn't tested any other charge. The valence-band top is the perfect cell's highest level, moved by r²SCAN's step from its k-point to the true top, and the gap of 3.0 eV is HSE06's by our DFT code.", "The defect is neutral at every Fermi level, with no level found in the gap. No positive state was found to be stable in the gap (though the crossing (+1/0) lies only 0.06 eV inside the valence band). No negative state was found to be stable in the gap.", "Counting from the valence-band top, the study from r²SCAN+rVV10's energies, in the same gap, has (+1/0) at 0.22 eV. That study's energy at a charge of +1 isn't plain r²SCAN's, whose self-interaction tends to spread a carrier. The trapped hole's energy is taken from its orbital, as calculated in the same structure without that carrier.", "At a charge of 0, it has 6 Ba at 3.27 Å, where S had 6 Ba at 3.22 Å.", "HSE06 often makes so wide a gap too narrow, by a few tenths of an eV or, in the widest, by over 2 eV, so levels may lie further from one edge or both than is given, and one just inside the true gap may be missed."]}, "run_times": {"this_property": ["Our DFT code, r²SCAN single point, 2 runs (8 atoms): 7 s (32 k-points) and 11 s (128 k-points) on 4 vCPUs (AMD EPYC).", "Our DFT code, r²SCAN single point with band energies, 2 runs (8 atoms, 32 k-points): 9 s (bands at 15 k-points) and 15 s (bands at 63 k-points) on 4 vCPUs (AMD EPYC).", "Our DFT code, HSE06 single point with band energies (8 atoms, 45 k-points, bands at 3 k-points): 53 s on 16 vCPUs (Intel Xeon).", "Our DFT code, r²SCAN single point with band energies (8 atoms, 105 k-points, bands at 4 k-points): 14 s on 4 vCPUs (Intel Xeon).", "Our DFT code, r²SCAN DFPT Γ-point phonons, permittivity and Born charges with their ground state (8 atoms, 54 k-points, further k-points of its own for the field's response): 37 s on 16 vCPUs (Intel Xeon).", "pydefect, finite-size charge corrections, 20 runs: 2 to 4 s each on 4 vCPUs, summing to 45 s.", "Its runs, timed or not, include those on the perfect crystal, and the semilocal search for the defect's structures."]}}